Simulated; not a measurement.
{"formula": "La5Pt2N2", "space_group": "Ima2", "property": "plasma frequency and Fermi velocity", "method": {"name": "r²SCAN+rVV10", "program": "The DFT code and BoltzTraP2 26.3.1", "known_error": "In our tests on 28 metals, its plasma frequencies missed the measured ones by 13% in the median and were mostly too high, most of all in the magnets Fe and FeSn, at 1.7 and 2.6 times the measured."}, "notes": ["BoltzTraP2 interpolated the bands from 1455 irreducible k-points. The sums over the Fermi surface are at 300 K, without spin–orbit coupling. The plasma frequency is Drude's, unscreened. All electrons are taken to have one mean free path λ, which isn't calculated. Correlations that make electrons heavier are left out."], "values": {"plasma_frequency_eV": 1.93, "rms_fermi_velocity_1e5_m_per_s": 2.31, "resistivity_times_mean_free_path_1e-16_ohm_m2": 33.9, "lowest_plasma_frequency_eV": 1.42, "highest_plasma_frequency_eV": 2.42, "resistivity_times_mean_free_path_along_best_axis_1e-16_ohm_m2": 23.0, "resistivity_times_mean_free_path_along_worst_axis_1e-16_ohm_m2": 50.2}, "structure": {"cell": {"a": 18.089, "b": 7.232, "c": 6.969}, "sites": [["La", "4b", 0.25, 0.1223, 0], ["La", "8c", 0.0194, 0.2458, 0.1674], ["La", "8c", 0.1417, 0.5796, 0.9385], ["Pt", "8c", 0.1015, 0.5289, 0.4021], ["N", "4a", 0, 0, 0.4163], ["N", "4b", 0.25, 0.0768, 0.3525]], "relaxed_in": "r²SCAN+rVV10", "starting_structure": "a calculated one from the Alexandria database"}, "ground_state": {"method": "r²SCAN+rVV10", "program": "dft", "energy_above_hull_meV_per_atom": 86, "magnetic_order": "none"}, "notes_on_the_results": {"notes": ["The plasma frequency is 2.42 eV along c, 1.81 along b and 1.42 along a, with a root mean square of 1.93. On their own k-mesh, these sums have 0.68 states per eV and atom at the Fermi level.", "The resistivity times λ is 23.0 × 10⁻¹⁶ Ω m² along c, 39.7 along b and 50.2 along a, with a harmonic mean of 33.9."]}, "run_times": {"this_property": ["r²SCAN+rVV10 single point with band energies, 10 runs (18 atoms, 120 k-points): from 27 s (bands at 34 k-points) to 2.5 min (bands at 728 k-points) on 16 vCPUs (AMD EPYC), summing to 17 min.", "BoltzTraP2, band interpolation and Boltzmann transport, 5 runs (18 atoms, 10 bands): from 3 s (34 irreducible k-points) to 17 s (1,455 irreducible k-points) on 4 vCPUs (AMD EPYC), summing to 32 s.", "Together these used 4.6 vCPU-hours."]}}